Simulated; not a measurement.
{"material": "amorphous Al₆₀La₃₄Ta₆ oxide", "family": "amorphous high-κ oxides", "design": {"base": "Al", "second": "Ta", "second_percent": 6, "third": "La", "third_percent": 34, "fourth": null, "fourth_percent": 0, "nitrogen": 0}, "nominal_atomic_percent": {"Al": 23.44, "La": 13.28, "O": 60.94, "Ta": 2.34}, "method": "One cell of this glass, which learned potentials quenched from the melt and DFT then relaxed. One cell's values scatter about the glass's. Springs kept the hot anions from pairing. So fast a quench leaves more disorder than a real glass has, and the composition may really crystallise or unmix. VASP then calculated the cells in r²SCAN+rVV10 at one k-point, without spin. A cell counts as relaxed if no force is over 0.15 eV/Å. A learned potential proposes how the ions follow a strain or a field, and directions in which it slides are pinned. That can leave one cell's modulus a fifth too high. The moduli are Voigt's averages, an upper bound. Neighbours are counted within 1.32 times the cation's usual distance to its three nearest anions, and their means are over the cations. The mean bond length averages each kind of bond's median. The formation energy is from the elements' crystals and molecules, whose runs had their own cutoff and k-meshes, with no correction. The electrons' responses are plain r²SCAN's. The spectrum is of independent electrons on a finer mesh, with the empty bands raised by HSE06's shift. Tauc's line is fitted where α is 30,000 to 200,000 per cm, and no gap is given where it ends well below the cells' lowest transitions. The index is at 633 nm, from ε∞ in a finite field, with that spectrum's dispersion.", "check_against_measurements": {"summary": "Against measurements on dense films and bulk glasses of oxides and oxynitrides, this method's mean error, and its root-mean-square error in a change, were: density 1% low and 5% (45 cases); Young's modulus 18% low and 21% (29 cases); index 1% high and 3% (34 cases); dielectric constant κ 3% low and 37% (76 cases); Tauc gap 13% low and 23% (31 cases, and 1 with no value). Over amorphous materials of all sorts, they were 1% high and 2% for 50 bond lengths, and 1% high and 13% for 53 coordination numbers. No formation energy or thermal conductivity was compared.", "properties": {"density": {"bar": "met", "least_change_taken_as_resolved": "12%"}, "Young's modulus": {"bar": "missed, with an error in a change of 21% (23% among films), against a bar of 11% and 64% for predicting no change", "least_change_taken_as_resolved": "26%"}, "refractive index": {"bar": "missed, with an error in a change of 4.1% among films, against a bar of 3.5% and 19% for predicting no change", "least_change_taken_as_resolved": "7%"}, "dielectric constant κ": {"bar": "missed, with an error in a change of 37% (45% among films), against a bar of 15% and 90% for predicting no change", "least_change_taken_as_resolved": "57%"}, "Tauc gap": {"bar": "missed, with an error in a change of 23%, against a bar of 9% and 39% for predicting no change", "least_change_taken_as_resolved": "26%"}, "mean bond length": {"bar": "missed, with an error in a change of 2.7% among films, against a bar of 2% and 22% for predicting no change", "least_change_taken_as_resolved": "4%"}, "mean coordination number": {"bar": "missed, with an error in a change of 13% (15% among films), against a bar of 10% and 69% for predicting no change", "least_change_taken_as_resolved": "17%"}}}, "known_limit": "In the comparison with measurements, five of nine films with much La or Zr had a calculated κ of 1.6 to 1.8 times the measured one, though two of LaLuO₃ had a third too little. So a rise in κ that comes from adding either may not be real.", "atoms_in_the_cell": {"Al": 23, "La": 13, "O": 59, "Ta": 2}, "density_g_per_cm3": 4.794, "youngs_modulus_gpa": 99.8, "mean_coordination": 5.368, "mean_bond_length_angstrom": 2.142, "formation_energy_ev_per_atom": -3.428, "bulk_modulus_gpa": 90.3, "shear_modulus_gpa": 37.924, "failures": [], "structure_from_the_learned_potential": {"cubic_cell_side_angstrom": 10.909, "positions_angstrom": {"Al": [[6.698, 4.46, 10.796], [4.993, 4.902, 8.69], [0.022, 2.007, 1.229], [0.351, 6.612, 10.471], [2.795, 2.037, 10.855], [2.758, 0.765, 8.195], [3.197, 8.979, 7.209], [2.249, 6.485, 5.816], [7.112, 2.724, 5.721], [7.019, 5.675, 5.101], [10.113, 5.746, 5.07], [6.877, 10.429, 5.08], [1.13, 0.181, 5.606], [9.89, 2.863, 6.206], [4.075, 4.379, 5.943], [5.788, 7.519, 0.453], [9.65, 4.279, 0.613], [5.437, 7.118, 6.802], [2.554, 0.399, 2.462], [9.533, 3.528, 3.179], [8.262, 1.279, 3.134], [5.449, 1.725, 9.324], [9.361, 10.663, 5.554]], "La": [[4.074, 0.749, 5.281], [8.643, 5.48, 8.343], [10.904, 8.297, 7.705], [5.627, 3.387, 2.977], [8.375, 6.949, 1.981], [1.825, 3.446, 3.794], [2.923, 8.573, 10.625], [4.837, 7.559, 3.656], [1.645, 4.057, 8.443], [5.624, 10.643, 1.421], [7.181, 9.412, 8.687], [0.705, 8.354, 3.584], [9.191, 1.759, 9.21]], "O": [[4.931, 8.712, 7.292], [2.541, 9.825, 5.804], [2.752, 9.715, 1.778], [10.338, 1.203, 5.778], [10.807, 9.689, 5.526], [2.684, 3.774, 10.781], [2.585, 9.937, 8.572], [6.101, 4.177, 5.638], [0.098, 3.804, 2.105], [5.876, 3.541, 9.421], [6.967, 0.828, 9.464], [8.302, 3.946, 10.281], [10.26, 8.769, 1.69], [10.587, 2.996, 10.701], [6.148, 6.008, 7.953], [8.28, 2.687, 6.967], [1.773, 1.562, 1.354], [3.339, 4.654, 2.555], [6.563, 7.322, 5.495], [8.589, 5.471, 5.871], [4.264, 7.038, 1.264], [8.773, 7.669, 8.226], [10.395, 3.937, 4.779], [1.668, 0.673, 3.965], [0.386, 6.721, 5.865], [8.359, 10.704, 4.057], [2.366, 7.454, 7.332], [6.398, 8.311, 1.941], [4.132, 1.091, 2.782], [2.489, 7.208, 4.187], [9.841, 1.782, 2.659], [0.41, 8.389, 10.164], [9.683, 10.25, 8.981], [5.274, 8.903, 10.402], [8.137, 9.157, 0.026], [6.349, 1.201, 5.406], [0.229, 5.986, 8.85], [9.877, 5.998, 0.351], [6.933, 1.426, 2.074], [2.193, 4.693, 5.797], [2.003, 1.293, 6.681], [7.96, 10.116, 6.457], [4.478, 1.126, 7.96], [10.204, 0.516, 0.428], [5.494, 9.826, 4.257], [8.084, 2.772, 4.187], [6.9, 6.242, 10.869], [1.943, 1.713, 9.38], [9.995, 6.593, 3.569], [3.969, 3.06, 4.757], [8.485, 4.327, 1.989], [3.922, 4.051, 7.644], [1.861, 6.4, 0.424], [4.224, 6.191, 5.852], [5.312, 4.316, 0.954], [6.542, 5.694, 3.416], [4.404, 1.332, 10.757], [4.12, 5.859, 9.859], [10.528, 3.434, 7.708]], "Ta": [[3.469, 5.277, 0.754], [9.912, 9.631, 10.903]]}}, "structure_relaxed_by_dft": {"cubic_cell_side_angstrom": 10.894, "positions_angstrom": {"Al": [[6.676, 4.452, 10.775], [4.985, 4.898, 8.667], [0.033, 2.005, 1.252], [0.352, 6.604, 10.47], [2.759, 2.066, 10.816], [2.745, 0.771, 8.165], [3.22, 8.974, 7.22], [2.25, 6.484, 5.799], [7.078, 2.709, 5.737], [7.021, 5.658, 5.116], [10.103, 5.748, 5.085], [6.874, 10.388, 5.104], [1.136, 0.207, 5.59], [9.825, 2.877, 6.184], [4.081, 4.36, 5.908], [5.76, 7.51, 0.455], [9.626, 4.257, 0.62], [5.436, 7.098, 6.798], [2.562, 0.369, 2.424], [9.526, 3.545, 3.19], [8.292, 1.279, 3.183], [5.418, 1.738, 9.274], [9.361, 10.652, 5.56]], "La": [[4.073, 0.717, 5.219], [8.685, 5.473, 8.374], [0.039, 8.297, 7.698], [5.649, 3.383, 2.967], [8.36, 6.936, 1.977], [1.808, 3.42, 3.785], [2.894, 8.569, 10.633], [4.845, 7.568, 3.664], [1.634, 4.042, 8.367], [5.826, 10.702, 1.162], [7.161, 9.36, 8.653], [0.721, 8.374, 3.508], [9.168, 1.744, 9.2]], "O": [[4.949, 8.684, 7.332], [2.544, 9.836, 5.837], [2.476, 9.639, 1.781], [10.322, 1.222, 5.772], [10.816, 9.693, 5.511], [2.648, 3.801, 10.712], [2.568, 9.925, 8.576], [6.079, 4.164, 5.622], [0.079, 3.82, 2.078], [5.857, 3.528, 9.399], [6.895, 0.795, 9.56], [8.273, 3.922, 10.273], [10.169, 8.688, 1.656], [10.538, 2.956, 10.693], [6.164, 5.983, 7.938], [8.233, 2.642, 6.996], [1.794, 1.597, 1.363], [3.319, 4.61, 2.531], [6.585, 7.306, 5.514], [8.586, 5.424, 5.89], [4.251, 7.031, 1.276], [8.791, 7.676, 8.273], [10.395, 3.948, 4.776], [1.709, 0.694, 3.953], [0.392, 6.694, 5.902], [8.35, 10.664, 4.067], [2.389, 7.448, 7.322], [6.379, 8.339, 1.917], [4.191, 0.942, 2.698], [2.475, 7.208, 4.169], [9.877, 1.785, 2.714], [0.394, 8.375, 10.159], [9.694, 10.265, 8.97], [5.252, 8.875, 10.357], [8.063, 9.281, 0.029], [6.349, 1.19, 5.35], [0.267, 5.983, 8.842], [9.835, 5.973, 0.307], [7.011, 1.475, 2.069], [2.205, 4.683, 5.768], [1.985, 1.328, 6.665], [7.966, 10.122, 6.483], [4.471, 1.114, 7.909], [10.23, 0.493, 0.49], [5.454, 9.731, 4.414], [8.113, 2.775, 4.237], [6.878, 6.235, 10.86], [1.909, 1.717, 9.346], [9.967, 6.591, 3.586], [3.972, 3.041, 4.713], [8.456, 4.313, 1.996], [3.926, 4.04, 7.617], [1.85, 6.407, 0.454], [4.225, 6.183, 5.832], [5.291, 4.295, 0.939], [6.535, 5.691, 3.425], [4.362, 1.352, 10.695], [4.131, 5.865, 9.845], [10.462, 3.47, 7.684]], "Ta": [[3.462, 5.269, 0.744], [9.881, 9.635, 10.878]]}}, "run_times": ["melt and quench on the learned potential PET-MAD-S 1.6 (with VASP's single points, to correct its pressure), 6 runs (97 to 103 atoms): 4,574 to 7,200 s each on 4 vCPUs (AMD EPYC).", "r²SCAN+rVV10 relaxation in VASP, 6 runs (97 to 103 atoms): 240 to 1,425 s each on 16 vCPUs (AMD EPYC, Intel Xeon).", "r²SCAN response to a field in VASP, 4 runs (97 to 98 atoms): 1,401 to 4,226 s each on 16 vCPUs (AMD EPYC, Intel Xeon).", "r²SCAN+rVV10 force constants in VASP, 4 runs (97 to 98 atoms): 694 to 1,811 s each on 16 vCPUs (AMD EPYC).", "r²SCAN+rVV10 elastic constants in VASP, 6 runs (97 to 103 atoms): 950 to 2,635 s each on 16 vCPUs (AMD EPYC, Intel Xeon).", "HSE06 levels in VASP, 4 runs (97 to 98 atoms): 152 to 279 s each on 16 vCPUs (AMD EPYC, Intel Xeon).", "r²SCAN optical spectrum in VASP, 4 runs (97 to 98 atoms): 542 to 1,308 s each on 16 vCPUs (AMD EPYC, Intel Xeon)."]}